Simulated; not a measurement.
{"formula": "Sr8Sb5Br", "space_group": "I-4", "property": "refractive index and optical absorption", "method": {"name": "r²SCAN+rVV10 by independent particles, moved to HSE06's gap, without excitons, local fields, phonons or spin–orbit coupling", "program": "dft", "known_error": "In our tests on 54 crystals with direct gaps over 1.2 eV, it missed the refractive index measured below the gap by 3% on average, while Abbe numbers were about a quarter too high, and absorption near the edge was often only half the measured."}, "notes": ["If p, d or f levels of Sb form a band edge, spin–orbit coupling mixes them, which can brighten a weak or forbidden transition, though not one that parity forbids, and can shrink the spread between polarisations.", "The onsets share the error of HSE06's gap. In our tests on 150 semiconductors to which it gave 1 to 4 eV, HSE06 missed the measured gap by 0.3 eV on average, and was up to about 1 eV too narrow in ionic ones.", "The remaining notes are on the crystal's structure and ground state.", "The gap in r²SCAN+rVV10 is typically 20 to 30% too narrow, by our tests.", "With spin–orbit coupling a gap in r²SCAN+rVV10 is usually too narrow, so it needn't be nearer the real one than the gap without."], "caution": "Some of these results are doubtful; see the notes after them.", "structure": {"cell": {"a": 9.913, "c": 9.979}, "sites": [["Sr", "8g", 0.0715, 0.1727, 0.3003], ["Sr", "8g", 0.0758, 0.3158, 0.9323], ["Sb", "2a", 0, 0, 0], ["Sb", "8g", 0.1309, 0.2495, 0.6173], ["Br", "2c", 0, 0.5, 0.25]], "relaxed_in": "r²SCAN+rVV10", "starting_structure": "a calculated one from the Alexandria database"}, "values": {"refractive_index_at_long_wavelengths": 2.87, "electronic_permittivity": 8.24, "refractive_index_at_589_nm": 3.88, "refractive_index_at_589_nm_by_polarisation": {"across c": 3.89, "along c": 3.87}, "birefringence_at_long_wavelengths": 0.052, "birefringence_at_589_nm": 0.016, "abbe_number": null, "onset_of_direct_absorption_at_1_per_μm_eV": 1.81, "onset_above_band_gap_eV": 0.24, "onset_of_direct_absorption_at_10_per_μm_eV": 2.17, "direct_absorption_at_589_nm_per_μm": 6.8, "efficiency_of_an_ideal_solar_cell_0.5_μm_thick_by_direct_absorption_percent": 23.9}, "ground_state": {"method": "r²SCAN+rVV10", "program": "dft", "energy_above_hull_meV_per_atom": 7, "magnetic_order": "none"}, "notes_on_the_results": {"notes": ["Every transition is moved up by 0.19 eV, which makes the least direct gap 1.57 eV, as in HSE06. That is also its band gap.", "The transition across r²SCAN+rVV10's least direct gap, at Γ, is weak: its Kane energy 2|p|²/m is 0.65 eV, as a mean over polarisations (0.98 across c and 0.00 along c). That is summed over the 2 transitions within about 0.03 eV of the lowest. The first transition at that point whose mean Kane energy is 1 eV or more lies 0.23 eV higher.", "Some polarisation reaches 1 per μm at 1.78 eV, and at 1.94 eV all of them do, a spread of 0.16 eV. By axis, it is first reached at 1.94 eV across c and 1.78 eV along c.", "Up to 9 eV, the mean ε₂, smoothed by 0.1 eV, has peaks of 12 at 2.7 eV and 9.1 at 4.6 eV.", "Light of 589 nm lies above the direct gap, so the index there is the real part of a complex one, which we haven't tested and which can change fast with the wavelength. The mean index rises by 0.2874 from 656 to 486 nm, for an Abbe number of 10.1, which doesn't count, since the crystal absorbs at or near those wavelengths.", "Sunlight (AM1.5G) offers 26.5 mA/cm² above the band gap of 1.57 eV, of which a film 500 nm thick on a mirror, with no reflection at its front, absorbs 20.5. With only the radiative loss of a perfect absorber with that gap, a film's efficiency would be 23.9%.", "Spin–orbit coupling, which is left out, narrows the least direct gap by 0.17 eV, and may move the onsets by as much. The absorption at 589 nm could then be much stronger."]}, "run_times": {"this_property": ["HSE06 single point with band energies (14 atoms, 32 k-points, bands at 1 k-point): 28 s on 16 vCPUs (Intel Xeon).", "r²SCAN+rVV10 single point with independent-particle optics (14 atoms, 32 k-points, 205 bands, k·p interpolation between the k-points): 2.6 min on 4 vCPUs (Intel Xeon).", "r²SCAN+rVV10 single point with independent-particle optics (14 atoms, 32 k-points, 1 k-point for the optics, 64 empty bands): 90 s on 4 vCPUs (Intel Xeon).", "Together these used 24 vCPU-minutes."]}}